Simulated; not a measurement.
{"formula": "LaSi2", "space_group": "C2/m", "property": "orbital make-up of the electronic states", "method": {"name": "r²SCAN, with Löwdin's projections of the states", "program": "our DFT code", "known_error": "In our tests on 61 crystals, our DFT code and VASP agreed within 0.05 eV on a centre and 1 point on a share nine times in ten, but another choice of orbitals often changes a share by 10 to 60% of itself, and typically moves a centre by 0.1 eV, or by 0.3 for an early metal's d and 0.7 for a metal's p."}, "notes": ["Our DFT code projects the states on free atoms' orbitals, made orthogonal by Löwdin's method, and our own script averages over energy, so counts and shares are approximate.", "A shell's centre is the mean energy of the middle 80% of its filled states, over all its element's atoms, and its marks are the means around their 10% and 90% points. Its count includes its share of the bonds, so a formally empty shell has one too.", "Energies are from the Fermi level, and states are counted down to −12 eV, or −17 for La 5d and Si 3p. A shell may have gaps between its marks, so its centre is a mean and needn't be a level. Weight in a distant band can pull a mark far out, and the centre too.", "Densities of states are of both spins, and are converged to about 5%, except beside narrow peaks and in dips. Those at the Fermi level are averaged over about 0.1 eV, so beside a steep edge they take in its tail.", "The rest of the states lies in shells that aren't named, such as most elements' outer s, or in no orbital, as between the atoms. Most metals' empty p shells aren't projected on, so their neighbours' counts and shares take in part of that weight.", "The d shell of La is wide enough to take in part of the neighbours' states, so its weight in the filled states and at the Fermi level can be too high.", "The f shell of La is empty in the free atom, so its count is mixed in from other states, and its weight in the filled states and at the Fermi level depends much on the projection."], "caution": "The crystal's structure or ground state is in some doubt; see the notes after the results.", "structure": {"cell": {"a": 11.22, "b": 3.946, "c": 6.273, "beta": 102.4}, "sites": [["La", "4i", 0.1762, 0, 0.2166], ["Si", "4i", 0.0888, 0, 0.6556], ["Si", "4i", 0.4486, 0, 0.1515]], "relaxed_in": "r²SCAN", "starting_structure": "a calculated one from the Alexandria database"}, "values": {"filled_shells": {"La 5d": {"electrons_per_atom": 2.3, "centre_eV": -2.4, "lower_mark_eV": -7.8, "upper_mark_eV": -0.4}, "La 4f": {"electrons_per_atom": 0.2, "centre_eV": -2.09, "lower_mark_eV": -6.1, "upper_mark_eV": -0.3}, "Si 3p": {"electrons_per_atom": 2.7, "centre_eV": -3.68, "lower_mark_eV": -8.1, "upper_mark_eV": -1.4}}, "states_at_the_fermi_level_per_eV_per_atom": 0.23, "mean_states_per_eV_per_atom_in_ranges_from_the_fermi_level": {"−1.5 to 0 eV": 0.36, "−0.3 to 0 eV": 0.27, "0 to 0.3 eV": 0.3, "0 to 1.5 eV": 0.68}, "shares_at_the_fermi_level_percent": {"La 5d": 51, "Si 3p": 27, "La 4f": 8, "the rest": 13}, "states_at_the_fermi_level_per_eV_per_atom_of_its_element": {"La 5d": 0.36, "La 4f": 0.056, "Si 3p": 0.095}}, "ground_state": {"method": "r²SCAN", "program": "our DFT code", "energy_above_hull_meV_per_atom": 91, "magnetic_order": "none"}, "notes_on_the_results": {"notes": ["Within 1.5 eV of the Fermi level the density of states, per eV and atom and averaged over about 0.1 eV, is highest (0.94) at the upper end of that range. Within 1.5 eV of the Fermi level it is lowest (0.21) at −0.05 eV.", "The remaining notes are on the crystal's structure and ground state.", "The crystal lies 91 meV per atom above another structure of this formula, one from the Materials Project in space group I4_1/amd."]}, "run_times": {"this_property": ["Our DFT code, r²SCAN single point with density of states (6 atoms, 600 k-points, 3,564-point k-mesh for the density of states): 38 s on 16 vCPUs (Intel Xeon)."]}}